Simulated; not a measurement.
{"formula": "Mg2RhHg2", "space_group": "I4/mmm", "property": "orbital make-up of the electronic states", "method": {"name": "r²SCAN, with Löwdin's projections of the states", "program": "our DFT code", "known_error": "In our tests on 61 crystals, our DFT code and VASP agreed within 0.05 eV on a centre and 1 point on a share nine times in ten, but another choice of orbitals often changes a share by 10 to 60% of itself, and typically moves a centre by 0.1 eV, or by 0.3 for an early metal's d and 0.7 for a metal's p."}, "notes": ["Our DFT code projects the states on free atoms' orbitals, made orthogonal by Löwdin's method, and our own script averages over energy, so counts and shares are approximate.", "A shell's centre is the mean energy of the middle 80% of its filled states, over all its element's atoms, and its marks are the means around their 10% and 90% points. Its count includes its share of the bonds, so a formally empty shell has one too.", "Energies are from the Fermi level, and states are counted down to −12 eV, or −17 for Hg 5d. A shell may have gaps between its marks, so its centre is a mean and needn't be a level. Weight in a distant band can pull a mark far out, and the centre too.", "Densities of states are of both spins, and are converged to about 5%, except beside narrow peaks and in dips. Those at the Fermi level are averaged over about 0.1 eV, so beside a steep edge they take in its tail.", "These states are calculated without spin–orbit coupling, which would split Hg 5d."], "caution": "Some of these results are doubtful; see the notes after them.", "structure": {"cell": {"a": 3.178, "c": 18.629}, "sites": [["Mg", "4e", 0, 0, 0.4218], ["Rh", "2a", 0, 0, 0], ["Hg", "4e", 0, 0, 0.1869]], "relaxed_in": "r²SCAN", "starting_structure": "a calculated one from the Alexandria database"}, "values": {"filled_shells": {"Rh 4d": {"electrons_per_atom": 9.0, "centre_eV": -2.02, "lower_mark_eV": -3.3, "upper_mark_eV": -1.0}, "Hg 5d": {"electrons_per_atom": 10.0, "centre_eV": -7.68, "lower_mark_eV": -8.4, "upper_mark_eV": -7.0}}, "states_at_the_fermi_level_per_eV_per_atom": 0.33, "mean_states_per_eV_per_atom_in_ranges_from_the_fermi_level": {"−1.5 to 0 eV": 0.63, "−0.3 to 0 eV": 0.33, "0 to 0.3 eV": 0.32, "0 to 1.5 eV": 0.28}, "shares_at_the_fermi_level_percent": {"Rh 4d": 26, "Hg 5d": 1, "the rest": 73}, "states_at_the_fermi_level_per_eV_per_atom_of_its_element": {"Rh 4d": 0.43, "Hg 5d": 0.009}}, "ground_state": {"method": "r²SCAN", "program": "our DFT code", "energy_above_hull_meV_per_atom": 12, "magnetic_order": "none"}, "notes_on_the_results": {"notes": ["Within 1.5 eV of the Fermi level the density of states, per eV and atom and averaged over about 0.1 eV, is highest (1.30) at −1.25 eV. It stays above half of that from −2.03 to −0.98 eV, which reaches beyond those 1.5 eV. Within 1.5 eV of the Fermi level it is lowest (0.22) at +1.35 eV.", "The rest of the states lies in shells that aren't named, such as most elements' outer s, or in no orbital, as between the atoms. At the Fermi level it is so large that the named shells are a poor description. Most metals' empty p shells aren't projected on, so their neighbours' counts and shares take in part of that weight."]}, "run_times": {"this_property": ["Our DFT code, r²SCAN single point with density of states (5 atoms, 11×11×11 k-mesh, 21×21×21 k-mesh for the density of states): 23 s on 16 vCPUs (Intel Xeon)."]}}